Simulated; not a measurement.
{"formula": "Hf4MnZn3", "space_group": "P4/mmm", "property": "Bader charges", "method": {"name": "r²SCAN, with Bader's analysis of the density", "program": "our DFT code", "known_error": "In our tests on over 100 crystals, our DFT code's and VASP's mean charges of an element differed by 0.01 e in the median, and by about 0.3 e at most, in perchlorates, where our DFT code's match a calculation with all the electrons."}, "notes": ["Sites are numbered by element in the order of the structure's list, and are given only where an element's atoms differ by 0.05 e or more.", "A Bader charge is not an oxidation state: in a salt it's usually smaller, and in an alloy it also counts how the atoms share the space.", "Our own script averages the atoms' charges, and gives any maximum of the density on a bond between two like atoms of a non-metal or metalloid to those atoms.", "Electrons between the atoms, as in an electride, count as an atom's unless the density has a maximum there.", "The values leave out spin–orbit coupling."], "structure": {"cell": {"a": 3.236, "c": 13.121}, "sites": [["Hf", "2g", 0, 0, 0.114], ["Hf", "2g", 0, 0, 0.3717], ["Mn", "1c", 0.5, 0.5, 0], ["Zn", "1d", 0.5, 0.5, 0.5], ["Zn", "2h", 0.5, 0.5, 0.2442]], "relaxed_in": "r²SCAN", "starting_structure": "a calculated one from the Alexandria database"}, "values": {"mean_charges_e": {"Hf": 1.13, "Mn": -1.29, "Zn": -1.08}, "charges_of_unlike_sites_e": {"Hf1": 1.17, "Hf2": 1.09}, "mean_basin_volumes_Å3": {"Hf": 15.8, "Mn": 17.8, "Zn": 18.7}}, "ground_state": {"method": "r²SCAN", "program": "our DFT code", "energy_above_hull_meV_per_atom": 21, "magnetic_order": "none"}, "run_times": {"this_property": ["Our DFT code, r²SCAN single point with Bader charges (8 atoms, 676 k-points): 39 s on 4 vCPUs (AMD EPYC)."]}}